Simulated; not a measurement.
{"formula": "SrCaMo2O8", "space_group": "I-4m2", "property": "piezoelectric response", "method": {"name": "r²SCAN, from the Berry phases and stresses of strained cells, the Born charges and the vibrations at Γ, at 0 K", "program": "dft", "known_error": "In our tests of r²SCAN on three crystals like wurtzite, d₃₃ was 2 to 20% from the measured one, and a soft crystal's coefficients, or those whose electrons' and atoms' parts largely cancel, can be much further off."}, "notes": ["The coefficients are the independent ones of one domain, in Voigt's notation, with x along a and y in the plane of a and b. e is for a held strain, and d for a free crystal. Both change sign in the inverted crystal.", "The remaining notes are on the crystal's structure and ground state.", "In a wide-gap oxide of Ti, V, Nb, Ta, Mo or W, the gap in r²SCAN is typically 0 to 15% below the measured edge of absorption, by our tests."], "caution": "Some of these results are doubtful; see the notes after them.", "values": {"largest_longitudinal_e_C_per_m2": 0.03, "largest_longitudinal_d_pC_per_N": 0.7, "largest_shear_d_pC_per_N": 2.4, "size_of_hydrostatic_d_pC_per_N": 0.0, "largest_longitudinal_g_mV_m_per_N": 10.6, "largest_thickness_coupling_k2_percent": 0.0, "largest_shear_thickness_coupling_k2_percent": 0.2, "largest_clamped_film_e31f_C_per_m2": 0.08, "largest_harvesting_figure_GPa": 0.1, "e_C_per_m2": {"e15": 0.06, "e31": -0.05}, "d_pC_per_N": {"d15": 2.4, "d31": -0.5}, "elastic_constants_GPa": {"C11": 138, "C12": 27.6, "C13": 41.7, "C33": 155, "C44": 24.8, "C66": 6.9}}, "structure": {"cell": {"a": 7.53, "c": 6.707}, "sites": [["Sr", "2a", 0, 0, 0], ["Ca", "2c", 0, 0.5, 0.25], ["Mo", "2b", 0, 0, 0.5], ["Mo", "2d", 0, 0.5, 0.75], ["O", "8i", 0.187, 0, 0.6598], ["O", "8i", 0.3184, 0, 0.084]], "relaxed_in": "r²SCAN", "starting_structure": "a calculated one from the Alexandria database"}, "ground_state": {"method": "r²SCAN", "program": "dft", "energy_above_hull_meV_per_atom": 51, "magnetic_order": "none"}, "notes_on_the_results": {"notes": ["The longitudinal e is largest in size along (x, y, z) = (0.82, 0.00, 0.58), at +0.03 C/m². Of that, 0.00 comes from the electrons with the atoms held, and +0.03 from the atoms' shifts.", "A plate's most nearly longitudinal thickness vibration has a coupling k² of under 0.1%, however the plate is cut. A shear thickness vibration's k² is up to 0.2%, with the normal along a. Its motion is along (x, y, z) = (0.00, 0.00, 1.00), with an e of 0.06 C/m² in size and a stiffness at zero field of 24.8 GPa. The static permittivity along that normal is 6.6.", "In a film that its substrate holds in the plane, the transverse coefficient e₃₁,f, which is the charge on its faces for a stretch in the plane, is up to 0.08 C/m² in size, with the film's normal along (x, y, z) = (0.87, 0.00, 0.49). With that normal, e₃₁,f is −0.08 C/m² for a stretch along (x, y, z) = (−0.49, 0.00, 0.87), against +0.01 for one across that. Of the −0.08, −0.01 comes from the electrons with the atoms held, and −0.07 from the atoms' shifts, to which the vibration at 831 cm⁻¹ (80% O and 20% Mo, by kinetic energy) gives −0.27. The harvesting figure e₃₁,f²/ε is up to 0.10 GPa, with the normal along (x, y, z) = (0.90, 0.00, 0.44), where the film's relative permittivity is 7.4.", "In size, the largest longitudinal d is 0.7 pC/N, along (x, y, z) = (0.82, 0.00, 0.58). The largest voltage coefficient g of a plate with electrodes on its faces, which is d over the free crystal's permittivity, both along its normal, is 10.6 mV m/N, along (x, y, z) = (0.86, 0.00, 0.51). The largest shear coefficient of any cut is 2.4 pC/N in size, with the field along a, and the shear in a plane that contains the field. The crystal isn't polar, so an equal pressure on all sides gives no polarisation.", "No total e here reaches 0.1 C/m², and two programs' values can differ by 0.02 C/m², so e and the figures that follow from it are rough."]}, "run_times": {"this_property": ["r²SCAN DFPT Γ-point phonons, permittivity and Born charges with their ground state (12 atoms, 45 k-points, further k-points of its own for the field's response): 24 s on 16 vCPUs (Intel Xeon).", "r²SCAN single point with Berry-phase polarisation, 5 runs (12 atoms, 4×4×4 k-mesh): 14 to 22 s each on 4 vCPUs (Intel Xeon), summing to 91 s.", "Together these used 12 vCPU-minutes."]}}